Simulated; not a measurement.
{"formula": "ScMnCoB2", "space_group": "I-4m2", "property": "plasma frequency and Fermi velocity", "method": {"name": "r²SCAN", "program": "The DFT code and BoltzTraP2 26.3.1", "known_error": "In our tests on 28 metals, its plasma frequencies missed the measured ones by 13% in the median and were mostly too high, most of all in the magnets Fe and FeSn, at 1.7 and 2.6 times the measured."}, "notes": ["BoltzTraP2 interpolated the bands from 192 irreducible k-points. The sums over the Fermi surface are at 300 K, without spin–orbit coupling. The plasma frequency is Drude's, unscreened. All electrons are taken to have one mean free path λ, which isn't calculated. Correlations that make electrons heavier are left out.", "These are the figures of the magnetic order that is given, and can change much with that order.", "The remaining notes are on the crystal's structure and ground state.", "r²SCAN puts the magnetic metals Cr, Fe and Co too low in energy beside many of their compounds, so one that has been made can seem unstable, most of all where that element is among its competing phases.", "r²SCAN can give a metal moments that are too large, or that the real one lacks, and can choose the wrong order."], "values": {"plasma_frequency_eV": 3.35, "rms_fermi_velocity_1e5_m_per_s": 3.33, "resistivity_times_mean_free_path_1e-16_ohm_m2": 15.7, "lowest_plasma_frequency_eV": 2.46, "highest_plasma_frequency_eV": 3.72, "resistivity_times_mean_free_path_along_best_axis_1e-16_ohm_m2": 13.1, "resistivity_times_mean_free_path_along_worst_axis_1e-16_ohm_m2": 26.1}, "structure": {"cell": {"a": 3.416, "c": 9.039}, "sites": [["Sc", "2a", 0, 0, 0], ["Mn", "2c", 0, 0.5, 0.25], ["Co", "2d", 0, 0.5, 0.75], ["B", "4e", 0, 0, 0.3987]], "relaxed_in": "r²SCAN", "starting_structure": "a calculated one from the Alexandria database"}, "ground_state": {"method": "r²SCAN", "program": "dft", "energy_above_hull_meV_per_atom": 91, "magnetic_order": "antiferromagnetic"}, "notes_on_the_results": {"notes": ["The plasma frequency is 3.72 eV in the ab plane and 2.46 along c, with a root mean square of 3.35. On their own k-mesh, these sums have 0.41 states per eV and atom at the Fermi level.", "The resistivity times λ is 13.1 × 10⁻¹⁶ Ω m² in the ab plane and 26.1 along c, with a harmonic mean of 15.7."]}, "run_times": {"this_property": ["r²SCAN single point with band energies, 3 runs (10 atoms, 800 k-points, spin-polarised): from 16 s (bands at 84 k-points) to 27 s (bands at 320 k-points) on 16 vCPUs (AMD EPYC), summing to 62 s.", "BoltzTraP2, band interpolation and Boltzmann transport, 2 runs (10 atoms, 12 bands): 5 s (84 irreducible k-points) and 5 s (192 irreducible k-points) on 4 vCPUs (AMD EPYC).", "Together these used 17 vCPU-minutes."]}}